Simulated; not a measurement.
{"formula": "MnCl2·H2O", "space_group": "Pnma", "property": "electric field gradients and quadrupole couplings", "method": {"name": "r²SCAN+U+rVV10 (U = 1.7 eV on Mn)", "program": "dft", "known_error": "In our tests on 74 crystals, none a known magnet or with a U, 83 quadrupole couplings lay typically 10% from the measured ones, but small ones can be far off, and in four salts with nearly degenerate d orbitals Fe's Mössbauer splittings were mostly 1.6 to 3 times too large."}, "notes": ["The gradients are for atoms at rest. Vzz is the tensor's principal value of largest size. A coupling is the size of eQVzz/h, for the isotope's tabulated quadrupole moment Q (Stone, IAEA, INDC(NDS)-0833, 2021). A site's number counts its element's sites in the structure's order.", "The gradients are those of the magnetic state, whose order, uneven filling of the orbitals or slight distortion can give a site a gradient or an asymmetry that the structure's symmetry forbids. Where it makes a site's atoms differ, the largest is given. An NQR line leaves out the hyperfine field of that order, which would split it.", "Our tests had no ²H. Where water or a CH₃, NH₃ or NH₄ group turns, a measured coupling is an average, and can be far smaller.", "The remaining notes are on the crystal's structure and ground state.", "In our tests on five chlorides and bromides, the gap in r²SCAN with a U was up to 1.5 eV too narrow.", "r²SCAN+U+rVV10 can choose the wrong magnetic order, or give one to a crystal that really has none."], "caution": "The crystal's structure or ground state is in some doubt; see the notes after the results.", "structure": {"cell": {"a": 8.957, "b": 3.669, "c": 11.35}, "sites": [["Mn", "4c", 0.1835, 0.25, 0.0193], ["O", "4c", 0.34, 0.25, 0.1571], ["H", "4c", 0.3139, 0.25, 0.2402], ["H", "4c", 0.448, 0.25, 0.1494], ["Cl", "4c", 0.1856, 0.25, 0.4084], ["Cl", "4c", 0.4657, 0.25, 0.6287]], "relaxed_in": "r²SCAN+U+rVV10 (U = 1.7 eV on Mn)", "starting_structure": "a measured one, of the deuterated compound, from the Crystallography Open Database"}, "values": {"sites": {"Mn": {"Vzz_1e21_V_per_m2": -2.28, "asymmetry": 0.45, "isotope": "55Mn", "quadrupole_coupling_size_MHz": 18.2, "highest_NQR_line_MHz": 5.27}, "O": {"Vzz_1e21_V_per_m2": -16.0, "asymmetry": 0.61, "isotope": "17O", "quadrupole_coupling_size_MHz": 9.91, "highest_NQR_line_MHz": 2.8}, "H1": {"Vzz_1e21_V_per_m2": 3.84, "asymmetry": 0.14, "isotope": "2H", "quadrupole_coupling_size_MHz": 0.265, "highest_NQR_line_MHz": 0.208}, "H2": {"Vzz_1e21_V_per_m2": 3.89, "asymmetry": 0.14, "isotope": "2H", "quadrupole_coupling_size_MHz": 0.269, "highest_NQR_line_MHz": 0.211}, "Cl1": {"Vzz_1e21_V_per_m2": -4.4, "asymmetry": 0.06, "Vzz_axis": "towards a neighbouring H", "isotope": "35Cl", "quadrupole_coupling_size_MHz": 8.69, "highest_NQR_line_MHz": 4.35}, "Cl2": {"Vzz_1e21_V_per_m2": -1.44, "asymmetry": 0.19, "Vzz_axis": "along c", "isotope": "35Cl", "quadrupole_coupling_size_MHz": 2.84, "highest_NQR_line_MHz": 1.43}}}, "ground_state": {"method": "r²SCAN+U+rVV10", "program": "dft", "energy_above_hull_meV_per_atom": 0, "magnetic_order": "antiferromagnetic", "kind_of_order_is_decided_in_this_method": false}, "notes_on_the_results": {"notes": ["By Löwdin's projections, Cl1's p orbital along the axis of Vzz holds 1.91 electrons, and the two across it 1.86 each on average; Cl2's p orbital along the axis of Vzz holds 1.90 electrons, and the two across it 1.88 each on average. These counts move charge from anions to cations, so they compare only between sites with like neighbours, and to about 0.03 electron. In our tests an imbalance of under 0.2 electron followed the gradient poorly.", "The remaining notes are on the crystal's structure and ground state.", "The magnetic order is undecided, since the lowest states are too close to rank with confidence.", "The gap depends on the order: in r²SCAN+U+rVV10 and on the same k-points, another state, with a net moment of 5.0 μB per formula unit, has a gap that is 0.05 eV narrower."]}, "run_times": {"this_property": ["r²SCAN+U+rVV10 single point with electric field gradients (24 atoms, 120 k-points, spin-polarised): 36 s on 16 vCPUs (AMD EPYC).", "r²SCAN+U+rVV10 single point (24 atoms, 120 k-points, spin-polarised): 42 s on 16 vCPUs (AMD EPYC).", "Together these used 21 vCPU-minutes."]}}